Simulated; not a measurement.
{"formula": "Cu2FeIrO4", "space_group": "P-3m1", "property": "Bader charges", "method": {"name": "r²SCAN+U (U = 2.5 eV on Fe), with Bader's analysis of the density", "program": "our DFT code", "known_error": "In our tests on over 100 crystals, our DFT code's and VASP's mean charges of an element differed by 0.01 e in the median, and by about 0.3 e at most, in perchlorates, where our DFT code's match a calculation with all the electrons."}, "notes": ["Sites are numbered by element in the order of the structure's list, and are given only where an element's atoms differ by 0.05 e or more.", "A Bader charge is not an oxidation state: in a salt it's usually smaller, and in an alloy it also counts how the atoms share the space.", "Our own script averages the atoms' charges, and gives any maximum of the density on a bond between two like atoms of a non-metal or metalloid to those atoms.", "The values leave out spin–orbit coupling.", "The remaining notes are on the crystal's structure and ground state.", "r²SCAN binds monovalent Cu in oxides too weakly against divalent Cu and the metal, by about 0.1 eV for each Cu atom in our test against measurement. So it makes Cu₂O unstable against CuO and Cu, though the real one is stable.", "In our tests on oxides, the gap in r²SCAN with a U missed measured ones by 0.5 eV on average, and was about as often too wide as too narrow.", "With spin–orbit coupling a gap in r²SCAN+U is usually too narrow, so it needn't be nearer the real one than the gap without.", "r²SCAN+U can choose the wrong magnetic order, or give one to a crystal that really has none."], "caution": "The crystal's structure or ground state is in some doubt; see the notes after the results.", "values": {"mean_charges_e": {"Cu": 0.6, "Fe": 1.91, "Ir": 1.43, "O": -1.14}, "charges_of_unlike_sites_e": {"O1": -1.26, "O2": -1.02}, "mean_basin_volumes_Å3": {"Cu": 15.4, "Fe": 7.9, "Ir": 13.3, "O": 10.8}}, "structure": {"cell": {"a": 3.12, "c": 11.278}, "sites": [["Cu", "2d", "1/3", "2/3", 0.2493], ["Fe", "1a", 0, 0, 0], ["Ir", "1b", 0, 0, 0.5], ["O", "2d", "1/3", "2/3", 0.0878], ["O", "2d", "1/3", "2/3", 0.4124]], "relaxed_in": "r²SCAN+U (U = 2.5 eV on Fe)", "starting_structure": "a calculated one from the Open Quantum Materials Database"}, "ground_state": {"method": "r²SCAN+U", "program": "our DFT code", "energy_above_hull_meV_per_atom": 114, "magnetic_order": "antiferromagnetic"}, "notes_on_the_results": {"notes": ["The remaining notes are on the crystal's structure and ground state.", "In its magnetic order, a distortion shifts atoms by up to 0.01 Å, which is averaged out in the structure that is given.", "The ground state's band edges weren't searched for again with spin–orbit coupling, so its gap with that may be too wide."]}, "run_times": {"this_property": ["Our DFT code, r²SCAN+U single point with Bader charges (32 atoms, 144 k-points, spin-polarised): 70 s on 16 vCPUs (AMD EPYC)."]}}